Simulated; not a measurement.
{"formula": "CaSi2B2O8", "space_group": "Pnma", "property": "relaxed structure and ground state", "method": {"name": "revPBE", "program": "dft", "in_general": "The crystal is relaxed with density functional theory in a plane-wave PAW code, using revPBE, a GGA functional, with spin. DFT starts from a learned potential's guess (PET-MAD or PET-OMat) where that lies near the starting structure, and from the starting structure too where the guess goes far. A few collinear magnetic orders are tried wherever a moment survives, and the relaxation keeps the starting symmetry unless such an order lowers it. All this is at 0 K, for perfectly ordered crystals, without zero-point energy, spin–orbit coupling, a Hubbard U or long-range dispersion forces."}, "structure": {"cell": {"a": 8.23, "b": 7.862, "c": 8.923}, "sites": [["Ca", "4c", 0.1094, 0.25, 0.0762], ["Si", "8d", 0.0567, 0.0555, 0.6916], ["B", "8d", 0.2376, 0.0795, 0.417], ["O", "4c", 0.3108, 0.25, 0.4251], ["O", "4c", 0.4912, 0.25, 0.8335], ["O", "8d", 0.0975, 0.0765, 0.3129], ["O", "8d", 0.1304, 0.0403, 0.863], ["O", "8d", 0.193, 0.0034, 0.5655]], "relaxed_in": "revPBE", "starting_structure": "a measured one from the Crystallography Open Database", "before_relaxation": {"space_group": "Pnma", "cell": {"a": 8.037, "b": 7.722, "c": 8.757}, "sites": [["Ca", "4c", 0.1145, 0.25, 0.0765], ["Si", "8d", 0.0533, 0.0557, 0.6925], ["B", "8d", 0.2411, 0.0794, 0.4192], ["O", "4c", 0.3162, 0.25, 0.4282], ["O", "4c", 0.4863, 0.25, 0.836], ["O", "8d", 0.1004, 0.0782, 0.3135], ["O", "8d", 0.1263, 0.0423, 0.865], ["O", "8d", 0.1929, 0.0032, 0.568]]}}, "values": {"volume_Å3_per_atom": 11.1, "density_g_per_cm3": 2.83, "formation_energy_eV_per_atom": -2.599, "band_gap_eV": 5.73, "least_direct_gap_eV": 5.73, "magnetic_order": "none"}, "measured": ["Measured at 298 K: a = 8.037 Å, b = 7.722 Å and c = 8.757 Å (Sugiyama and Takéuchi, Zeitschrift für Kristallographie 173, 293, 1985; COD 9011472). The relaxed volume is 6.2% larger. In the measured cell, the relaxed fractional coordinates put every atom within 0.06 Å of its measured place."], "notes_on_the_results": {"notes": ["Relaxed CaSi₂B₂O₈: space group Pnma, 52 atoms in the primitive cell, 11.10 Å³ per atom, 2.83 g/cm³", "Neighbours: Ca has 7 O (1 at 2.46, 4 at 2.52 and 2 at 2.57 Å) [2 more O at 3.07 Å]. Si has 4 O (3 at 1.64 and 1 at 1.65 Å) [SiO₄ tetrahedron, angles 105 to 111°]. B has 4 O at 1.47 to 1.52 Å. O1 has 2 B at 1.47 Å (131° apart) and 1 Ca at 2.46 Å. O2 has 2 Si at 1.64 Å (138° apart). O3, O4 and O5 have 1 B at 1.48 to 1.52 Å, 1 Si at 1.64 to 1.65 Å (B–O–Si 127 to 132°) and 1 Ca at 2.52 to 2.57 Å. The shortest Si–Si distance is 3.06 Å and Ca–Si 3.45 Å.", "Formation energy: −2.599 eV per atom, from fcc Ca (space group Fm-3m), Si (space group Fd-3m), α-rhombohedral B (space group R-3m) and O₂ molecules.", "Magnetism: no moments survive from a start with parallel spins.", "Band gap (revPBE): 5.73 eV, direct, at Γ."]}, "run_times": {"this_calculation": ["The learned potential PET-MAD, first guess at the structure, which DFT may not use (52 atoms): 14 s on 4 vCPUs (Intel Xeon).", "revPBE single point, 2 runs (52 atoms): 8 s (3×3×3 k-mesh, spin-polarised) and 21 s (72 k-points) on 16 vCPUs (AMD EPYC).", "revPBE relaxation (52 atoms, 3×3×3 k-mesh, 7 steps): 9 s on 16 vCPUs (AMD EPYC).", "revPBE single point with band energies (52 atoms, 3×3×3 k-mesh, bands at 42 k-points): 17 s on 16 vCPUs (AMD EPYC).", "revPBE single point with band energies (52 atoms, 3×3×3 k-mesh, bands at 4 k-points): 17 s on 4 vCPUs (AMD EPYC).", "Together these used 17 vCPU-minutes."]}}